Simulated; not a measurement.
{"formula": "Cu5Au2", "space_group": "C2/m", "property": "optical response and colour of a metal", "method": {"name": "r²SCAN", "program": "dft", "known_error": "In our tests on 21 metals, its reflectance near 633 nm missed the measured one by 4 percentage points in the median, but by 19 to 28 in copper, TiN and AuAl₂, and in an earlier test by 38 in VN."}, "notes": ["The spectrum is that of independent particles, without local fields or spin–orbit coupling. The free electrons' damping isn't calculated, but taken as 0.1 eV. The transitions between bands are smeared by 0.1 eV, and their lifetimes, which would smooth peaks and dips, are left out.", "A reflectance is a flat surface's at normal incidence, and the colour is that of its mirror reflection in daylight. They and ε are means over polarisations. The film is free-standing and has that mean ε, and the sunlight is AM1.5G. The sphere is far smaller than the wavelength, and a value for a range is a mean over photon energy.", "r²SCAN puts the filled d bands of Cu and Au too high, so any transitions from them begin too low, in a true metal by some tenths of an eV.", "The lowest plasmon is taken as the first energy at which ε₁ rises through zero with an ε₂ under 2, or under 5 if that zero is sharp."], "structure": {"cell": {"a": 8.427, "b": 3.704, "c": 6.021, "beta": 98.12}, "sites": [["Cu", "2a", 0, 0, 0], ["Cu", "4i", 0.1462, 0, 0.428], ["Cu", "4i", 0.2881, 0, 0.8568], ["Au", "4i", 0.4251, 0, 0.2768]], "relaxed_in": "r²SCAN", "starting_structure": "a calculated one from the Alexandria database"}, "values": {"unscreened_plasma_energy_of_free_electrons_eV": 8.19, "least_unscreened_plasma_energy_over_polarisations_eV": 8.02, "polarisation_of_plasmon_and_onset": "none, as they are those of the mean ε", "lowest_plasmon_eV": null, "interband_onset_eV": null, "reflectance_percent": {"450 nm": 54, "550 nm": 64, "633 nm": 68, "650 nm": 70}, "permittivity_at_633_nm": {"ε1": -9.7, "ε2": 9.1}, "interband_ε2": {"0.5 eV": 62, "0.75 eV": 18, "1 eV": 6.6, "1.25 eV": 3.2, "1.5 eV": 2.0, "2 eV": 8.4, "3 eV": 7.2, "5 eV": 5.3}, "plasmonic_quality_−ε1/ε2_at_633_nm": 1.1, "colour_CIELAB": {"L*": 84, "a*": 0, "b*": 9, "C*": 9}, "sunlight_absorbed_by_an_opaque_piece_percent": 22, "daylight_through_a_10_nm_film_percent": 39, "width_of_hyperbolic_range_eV": 0.0, "absorption_of_a_small_sphere_in_water_um2_per_um3": {"400 to 700 nm": 28, "700 to 1350 nm": 1.8}, "mean_interband_ε2_from_800_to_2500_nm": 13}, "ground_state": {"method": "r²SCAN", "program": "dft", "energy_above_hull_meV_per_atom": 10, "magnetic_order": "none"}, "notes_on_the_results": {"notes": ["The free electrons' plasma energy is 8.19 eV (8.3 at 6° from c, 8.2 nearly perpendicular to the bc plane and 8.0 along b). The mean ε₁ first rises through zero at 8.73 eV, but with an ε₂ of 2.5 that is too damped to count as a plasmon. With such a loss a zero counts only if its width is under a fifth of its energy, and this one's width is more than that energy. The mean ε has no plasmon up to 21 eV.", "Up to 8 eV, the mean ε₂ of the transitions between bands has a local peak of 8.6 at 2.1 eV. It is already over 1 at 0.3 eV, the lowest energy that is looked at, so no onset is given.", "The absorption of a small sphere of it in water has no strong, clear peak between 0.5 and 5 eV, but rises to 89 μm² per μm³ by 5 eV. The sphere's plasmon needs ε₁ near −3.5 and a small ε₂.", "From 6.39 eV to 7.23 eV, ε₁ is negative for one polarisation and positive for another. But to count as hyperbolic it has to be larger in size than ε₂ in both, and no such range is 0.05 eV wide. Within that stretch it comes nearest at 7.04 eV, where ε is −0.44 + 3.7i at 21° from c and 0.18 + 3.8i at 12° from a."]}, "run_times": {"this_property": ["r²SCAN single point with independent-particle optics (7 atoms, 750 k-points, 30 empty bands): 36 min on 4 vCPUs (AMD EPYC)."]}}